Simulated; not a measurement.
{"formula": "HfPd9In2", "space_group": "P4/mmm", "property": "orbital make-up of the electronic states", "method": {"name": "r²SCAN, with Löwdin's projections of the states", "program": "our DFT code", "known_error": "In our tests on 61 crystals, our DFT code and VASP agreed within 0.05 eV on a centre and 1 point on a share nine times in ten, but another choice of orbitals often changes a share by 10 to 60% of itself, and typically moves a centre by 0.1 eV, or by 0.3 for an early metal's d and 0.7 for a metal's p."}, "notes": ["Our DFT code projects the states on free atoms' orbitals, made orthogonal by Löwdin's method, and our own script averages over energy, so counts and shares are approximate.", "A shell's centre is the mean energy of the middle 80% of its filled states, over all its element's atoms, and its marks are the means around their 10% and 90% points. Its count includes its share of the bonds, so a formally empty shell has one too.", "Energies are from the Fermi level, and states are counted down to −12 eV, or −17 for Hf 5d, In 5s and In 5p. A shell may have gaps between its marks, so its centre is a mean and needn't be a level. Weight in a distant band can pull a mark far out, and the centre too.", "Densities of states are of both spins, and are converged to about 5%, except beside narrow peaks and in dips. Those at the Fermi level are averaged over about 0.1 eV, so beside a steep edge they take in its tail.", "The rest of the states lies in shells that aren't named, such as most elements' outer s, or in no orbital, as between the atoms. Most metals' empty p shells aren't projected on, so their neighbours' counts and shares take in part of that weight.", "These states are calculated without spin–orbit coupling, which would split Hf 5d and In 5p."], "values": {"filled_shells": {"Hf 5d": {"electrons_per_atom": 2.7, "centre_eV": -3.05, "lower_mark_eV": -4.9, "upper_mark_eV": -0.7}, "Pd 4d": {"electrons_per_atom": 9.3, "centre_eV": -2.63, "lower_mark_eV": -4.5, "upper_mark_eV": -0.8}, "In 5s": {"electrons_per_atom": 1.2, "centre_eV": -5.72, "lower_mark_eV": -7.7, "upper_mark_eV": -0.6}, "In 5p": {"electrons_per_atom": 1.9, "centre_eV": -3.61, "lower_mark_eV": -5.6, "upper_mark_eV": -1.1}}, "states_at_the_fermi_level_per_eV_per_atom": 0.45, "mean_states_per_eV_per_atom_in_ranges_from_the_fermi_level": {"−1.5 to 0 eV": 1.17, "−0.3 to 0 eV": 0.77, "0 to 0.3 eV": 0.3, "0 to 1.5 eV": 0.22}, "shares_at_the_fermi_level_percent": {"Pd 4d": 69, "Hf 5d": 6, "In 5s": 5, "In 5p": 5, "the rest": 15}, "states_at_the_fermi_level_per_eV_per_atom_of_its_element": {"Hf 5d": 0.31, "Pd 4d": 0.42, "In 5s": 0.13, "In 5p": 0.13}}, "structure": {"cell": {"a": 3.99, "c": 12.012}, "sites": [["Hf", "1a", 0, 0, 0], ["Pd", "1c", 0.5, 0.5, 0], ["Pd", "2e", 0, 0.5, 0.5], ["Pd", "2h", 0.5, 0.5, 0.3304], ["Pd", "4i", 0, 0.5, 0.1627], ["In", "2g", 0, 0, 0.3353]], "relaxed_in": "r²SCAN", "starting_structure": "a calculated one from the Alexandria database"}, "ground_state": {"method": "r²SCAN", "program": "our DFT code", "energy_above_hull_meV_per_atom": 12, "magnetic_order": "none"}, "notes_on_the_results": {"notes": ["Within 1.5 eV of the Fermi level the density of states, per eV and atom and averaged over about 0.1 eV, is highest (2.08) at the lower end of that range. Within 1.5 eV of the Fermi level it is lowest (0.12) at +0.60 eV."]}, "run_times": {"this_property": ["Our DFT code, r²SCAN single point with density of states (12 atoms, 243 k-points, 1,734-point k-mesh for the density of states): 25 s on 16 vCPUs (AMD EPYC)."]}}